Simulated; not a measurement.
{"formula": "Na2U2HfSe6", "space_group": "C2/m", "property": "electric field gradients and quadrupole couplings", "method": {"name": "r²SCAN+rVV10", "program": "dft", "known_error": "In our tests on 74 crystals, none a known magnet or with a U, 83 quadrupole couplings lay typically 10% from the measured ones, but small ones can be far off, and in four salts with nearly degenerate d orbitals Fe's Mössbauer splittings were mostly 1.6 to 3 times too large."}, "notes": ["The gradients are for atoms at rest. Vzz is the tensor's principal value of largest size. A coupling is the size of eQVzz/h, for the isotope's tabulated quadrupole moment Q (Stone, IAEA, INDC(NDS)-0833, 2021). A site's number counts its element's sites in the structure's order.", "Spin–orbit coupling is left out, which can move the gradients at and beside U and Hf. In our tests it moved some heavy elements' by next to nothing, and Bi's in Bi₂Se₃ by over half.", "The gradients are those of the magnetic state, whose order, uneven filling of the orbitals or slight distortion can give a site a gradient or an asymmetry that the structure's symmetry forbids. Where it makes a site's atoms differ, the largest is given. An NQR line leaves out the hyperfine field of that order, which would split it.", "The remaining notes are on the crystal's structure and ground state.", "A partly filled 5f shell has several states in r²SCAN, and a calculation can end in one that is up to 0.1 eV per atom above the lowest, with another gap and another ranking of the magnetic orders.", "The ground state's moments on uranium are the spins alone, without the orbital moments that spin–orbit coupling brings. The real moments on uranium, and their order, may be quite different, or they may vanish.", "r²SCAN puts the filled 5f levels of uranium too high and the empty ones too low, which can close a gap, and then makes its magnetic order unreliable.", "r²SCAN+rVV10 can give a metal moments that are too large, or that the real one lacks, and can choose the wrong order."], "caution": "Some of these results are doubtful; see the notes after them.", "values": {"sites": {"Na": {"Vzz_1e21_V_per_m2": -0.21, "asymmetry": 0.08, "Vzz_axis": "at 13° to its shortest bond (to Se)", "isotope": "23Na", "quadrupole_coupling_size_MHz": 0.519, "highest_NQR_line_MHz": 0.26}, "U": {"Vzz_1e21_V_per_m2": null}, "Hf": {"Vzz_1e21_V_per_m2": -5.21, "asymmetry": 0.57, "isotope": "177Hf", "quadrupole_coupling_size_MHz": 425, "highest_NQR_line_MHz": 88.0}, "Se1": {"Vzz_1e21_V_per_m2": 3.47, "asymmetry": 0.09}, "Se2": {"Vzz_1e21_V_per_m2": 5.71, "asymmetry": 0.41}}}, "structure": {"cell": {"a": 7.128, "b": 12.153, "c": 7.273, "beta": 109.17}, "sites": [["Na", "4g", 0, 0.172, 0], ["U", "4h", 0, 0.3347, 0.5], ["Hf", "2c", 0, 0, 0.5], ["Se", "4i", 0.2286, 0, 0.2689], ["Se", "8j", 0.2342, 0.1557, 0.7317]], "relaxed_in": "r²SCAN+rVV10", "starting_structure": "a calculated one from the Alexandria database"}, "ground_state": {"method": "r²SCAN+rVV10", "program": "dft", "energy_above_hull_meV_per_atom": 50, "magnetic_order": "ferromagnetic", "kind_of_order_is_decided_in_this_method": false}, "notes_on_the_results": {"notes": ["In 10²¹ V/m², Vzz comes out as +9.08 (asymmetry 0.11) at U. That isn't given as a value, since the f shell may be partly filled, and this calculation can't be relied on for which of its orbitals are filled.", "At Hf, Se1 and Se2, a coarser mesh of k-points may change the gradient by up to a quarter, or by 0.04 × 10²¹ V/m² where it is small.", "The remaining notes are on the crystal's structure and ground state.", "The magnetic order is undecided, since an order that lay near or below parallel spins in rougher runs has no final run on this structure.", "The ground state's bands, in r²SCAN+rVV10, touch or overlap only slightly, and that functional can close a real gap.", "Spin–orbit coupling takes the ground state's density of states at the Fermi level from 0.08 to 0.10 per eV per atom."]}, "run_times": {"this_property": ["r²SCAN+rVV10 single point with electric field gradients, with its SCF unconverged (22 atoms, 360 k-points, spin-polarised): 35 min on 32 vCPUs (Intel Xeon).", "r²SCAN+rVV10 single point with electric field gradients, 2 runs (22 atoms, spin-polarised): 27 min (144 k-points) and 35 min (360 k-points) on 32 vCPUs (Intel Xeon).", "Together these used 52 vCPU-hours."]}}